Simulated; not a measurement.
{"formula": "C10H11NO2", "space_group": "P-1", "property": "band gap", "method": {"name": "HSE06, without phonons or spin–orbit coupling, but for the values that name the coupling", "program": "dft", "known_error": ""}, "notes": ["Coordinates of k are in the reciprocal axes of the conventional cell."], "structure": {"cell": {"a": 5.381, "b": 7.061, "c": 11.262, "alpha": 102.42, "beta": 94.33, "gamma": 99.35}, "sites": [["C", "2i", 0.0133, 0.3134, 0.0738], ["C", "2i", 0.2368, 0.8263, 0.9611], ["C", "2i", 0.2631, 0.5447, 0.2579], ["C", "2i", 0.2671, 0.6003, 0.3849], ["C", "2i", 0.2949, 0.1107, 0.3268], ["C", "2i", 0.3098, 0.2115, 0.5969], ["C", "2i", 0.3168, 0.2617, 0.7234], ["C", "2i", 0.4735, 0.7696, 0.5926], ["C", "2i", 0.4733, 0.6169, 0.2035], ["C", "2i", 0.4794, 0.7204, 0.4579], ["H", "2i", 0.0951, 0.6153, 0.7564], ["H", "2i", 0.1049, 0.5465, 0.4278], ["H", "2i", 0.1231, 0.1667, 0.3502], ["H", "2i", 0.1423, 0.12, 0.5415], ["H", "2i", 0.1571, 0.209, 0.7683], ["H", "2i", 0.2225, 0.963, 0.9321], ["H", "2i", 0.28, 0.8615, 0.0601], ["H", "2i", 0.2704, 0.959, 0.3383], ["H", "2i", 0.3204, 0.1099, 0.2318], ["H", "2i", 0.3909, 0.7644, 0.9191], ["H", "2i", 0.4742, 0.5779, 0.1056], ["O", "2i", 0.1737, 0.3255, 0.0027], ["O", "2i", 0.2799, 0.715, 0.6364], ["N", "2i", 0.0469, 0.4184, 0.1927]], "relaxed_in": "r²SCAN+rVV10", "starting_structure": "a measured one from the Crystallography Open Database"}, "values": {"band_gap_eV": 3.46, "gap_type": "direct", "valence_top_at": "zone-boundary point k = (0.5, −0.5, 0.5)", "conduction_bottom_at": "zone-boundary point k = (0.5, −0.5, 0.5)", "least_direct_gap_eV": 3.46, "band_gap_with_spin_orbit_eV": 3.46}, "ground_state": {"method": "r²SCAN+rVV10", "program": "dft", "energy_above_hull_meV_per_atom": 146, "band_gap_eV": 2.67, "magnetic_order": "none"}, "notes_on_the_results": {"notes": ["The conduction bands are as low at the zone-boundary point k = (0.5, −0.5, 0), to within 0.01 eV.", "Spin–orbit coupling doesn't change the gap in r²SCAN on this structure, and so is taken not to change HSE06's.", "The remaining notes are on the crystal's structure and ground state.", "Its volume ends 6% smaller than in the measured structure from which it began. The calculation leaves out thermal and zero-point expansion."]}, "run_times": {"this_property": ["HSE06 single point with band energies (48 atoms, 30 k-points, bands at 6 k-points): 30 s on 32 vCPUs (Intel Xeon).", "r²SCAN single point, 2 runs (48 atoms): 8 s (24 k-points) and 21 s (120 k-points) on 16 vCPUs (Intel Xeon).", "r²SCAN single point with band energies, 3 runs (48 atoms, 24 k-points): from 10 s (bands at 15 k-points) to 14 s (bands at 46 k-points) on 16 vCPUs, summing to 38 s.", "r²SCAN+SOC single point with band energies (48 atoms, 24 k-points, with a search for the band edges over many further k-points): 37 s on 16 vCPUs (Intel Xeon).", "Together these used 44 vCPU-minutes.", "Of these, the runs added for a study of the band edges with spin–orbit coupling (methods run: r²SCAN, r²SCAN+SOC) used 28 vCPU-minutes.", "A calculation may also rest on runs that weren't added for it."]}}